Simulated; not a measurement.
{"formula": "NbPd14Au", "space_group": "P4/mmm", "property": "Bader charges", "method": {"name": "r²SCAN, with Bader's analysis of the density", "program": "our DFT code", "known_error": "In our tests on over 100 crystals, our DFT code's and VASP's mean charges of an element differed by 0.01 e in the median, and by about 0.3 e at most, in perchlorates, where our DFT code's match a calculation with all the electrons."}, "notes": ["Sites are numbered by element in the order of the structure's list, and are given only where an element's atoms differ by 0.05 e or more.", "A Bader charge is not an oxidation state: in a salt it's usually smaller, and in an alloy it also counts how the atoms share the space.", "Our own script averages the atoms' charges, and gives any maximum of the density on a bond between two like atoms of a non-metal or metalloid to those atoms.", "Electrons between the atoms, as in an electride, count as an atom's unless the density has a maximum there.", "The values leave out spin–orbit coupling."], "structure": {"cell": {"a": 5.608, "c": 7.729}, "sites": [["Nb", "1a", 0, 0, 0], ["Pd", "1b", 0, 0, 0.5], ["Pd", "1d", 0.5, 0.5, 0.5], ["Pd", "2e", 0, 0.5, 0.5], ["Pd", "2f", 0, 0.5, 0], ["Pd", "8r", 0.2452, 0.2452, 0.2467], ["Au", "1c", 0.5, 0.5, 0]], "relaxed_in": "r²SCAN", "starting_structure": "a calculated one from the Alexandria database"}, "values": {"mean_charges_e": {"Nb": 1.59, "Pd": -0.1, "Au": -0.15}, "charges_of_unlike_sites_e": {"Pd1": 0.0, "Pd2": -0.08, "Pd3": -0.05, "Pd4": -0.16, "Pd5": -0.12}, "mean_basin_volumes_Å3": {"Nb": 12.4, "Pd": 15.3, "Au": 16.8}}, "ground_state": {"method": "r²SCAN", "program": "our DFT code", "energy_above_hull_meV_per_atom": 24, "magnetic_order": "none"}, "run_times": {"this_property": ["Our DFT code, r²SCAN single point with Bader charges (16 atoms, 864 k-points): 45 s on 16 vCPUs (Intel Xeon)."]}}